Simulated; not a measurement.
{"formula": "V4Mo3Pt", "space_group": "P4/mmm", "property": "electric field gradients and quadrupole couplings", "method": {"name": "r²SCAN", "program": "dft", "known_error": "These runs use's own PAW data, which differ from the ground state's."}, "notes": ["The gradients are for atoms at rest. Vzz is the tensor's principal value of largest size. A coupling is the size of eQVzz/h, for the isotope's tabulated quadrupole moment Q (Stone, IAEA, INDC(NDS)-0833, 2021). A site's number counts its element's sites in the structure's order.", "Spin–orbit coupling is left out, which can move the gradients at and beside Pt. In our tests it moved some heavy elements' by next to nothing, and Bi's in Bi₂Se₃ by over half.", "We haven't compared a gradient at Pt with measurement, so the known error doesn't cover it."], "caution": "Some of these results are doubtful; see the notes after them.", "structure": {"cell": {"a": 4.315, "c": 6.112}, "sites": [["V", "4i", 0, 0.5, 0.2423], ["Mo", "1a", 0, 0, 0], ["Mo", "1b", 0, 0, 0.5], ["Mo", "1c", 0.5, 0.5, 0], ["Pt", "1d", 0.5, 0.5, 0.5]], "relaxed_in": "r²SCAN", "starting_structure": "a calculated one from the Alexandria database"}, "values": {"sites": {"V": {"Vzz_1e21_V_per_m2": 0.89, "asymmetry": 0.94, "isotope": "51V", "quadrupole_coupling_size_MHz": 1.13, "highest_NQR_line_MHz": 0.218}, "Mo1": {"Vzz_1e21_V_per_m2": null}, "Mo2": {"Vzz_1e21_V_per_m2": -11.1, "asymmetry": 0.0, "isotope": "95Mo", "quadrupole_coupling_size_MHz": 5.9, "highest_NQR_line_MHz": 1.77}, "Mo3": {"Vzz_1e21_V_per_m2": 11.3, "asymmetry": 0.0, "isotope": "95Mo", "quadrupole_coupling_size_MHz": 5.99, "highest_NQR_line_MHz": 1.8}, "Pt": {"Vzz_1e21_V_per_m2": 0.99, "asymmetry": 0.0, "Vzz_axis": "along c"}}}, "ground_state": {"method": "r²SCAN", "program": "dft", "energy_above_hull_meV_per_atom": 33, "magnetic_order": "none"}, "notes_on_the_results": {"notes": ["In 10²¹ V/m², Vzz comes out as under 0.005 in size at Mo1. That isn't given as a value, since it changes much with the k-points.", "By Löwdin's projections in the DFT code, Pt's d orbitals hold 8.78 electrons, and dxy + dx²−y² − (dxz + dyz)/2 − dz² is +0.02, with z along the axis of Vzz. These counts move charge from anions to cations, so they compare only between sites with like neighbours, and to about 0.03 electron. A positive imbalance makes Vzz more positive, but uneven p orbitals, which aren't counted, often outweigh it.", "The gradient at Pt is what is left of large parts that cancel.", "At V, Mo2 and Mo3, a coarser mesh of k-points may change the gradient by up to a quarter, or by 0.04 × 10²¹ V/m² where it is small.", "Where the asymmetry is near 1, Vzz's sign and axis say little."]}, "run_times": {"this_property": ["r²SCAN single point with electric field gradients (8 atoms, 3,528 k-points): 81 s on 4 vCPUs (Intel Xeon).", "r²SCAN single point with electric field gradients on a coarser k-mesh as a check (8 atoms, 1,694 k-points): 52 s on 4 vCPUs (Intel Xeon).", "r²SCAN single point (8 atoms, 768 k-points): 18 s on 4 vCPUs (AMD EPYC).", "Together these used 10 vCPU-minutes."]}}